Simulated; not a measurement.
{"series": "The resistance of grain boundaries in Al (fcc): symmetric tilt about [-111]", "what_changes": "the tilt angle, which is 0° on (110). A member keeps its usual name, which may be another description of the same boundary.", "about": "These values are gathered from the members' own records, and the series may have further members that aren't given here. A pair of members is compared in the methods that have both. The methods disagree on it if two put it in opposite orders, each by more than any stated margin, and it's otherwise too close to tell if one is within that margin. Signs are counted likewise. A percentage is null where the mean size is within the margin. Agreement between methods doesn't show that they're right.", "quantities": [{"quantity": "the specific resistance at 300 K, in fΩ m²", "methods_and_checks": ["Landauer transmission from plane-wave DFT, in r²SCAN, PBEsol and LAK (the meta-GGA of Lebeda, Aschebrock and Kümmel), across one flat, ordered boundary that r²SCAN relaxed from potentials' proposals. The resistance leaves out the perfect crystals' ballistic one. This method missed its lab check. As a share of what measured polycrystals show for each boundary crossed, which is itself uncertain by up to twofold, the median resistance of clean coincidence boundaries was about 90% in Al, 20% in Cu and 20% in Ni. Against less certain measurements it was about 50% in Au and 80% in Mo. Aluminium's coherent twin resisted 9 times as much as in its one measurement, in each of two programs. Earlier studies by this method missed too, as real boundaries in bulk metals resisted more than the calculated ones."], "members": [{"member": "Σ73 (981)[-111] symmetric tilt boundary, at 11.6°", "note": "Few or none of the search's random starts led straight to this form, so a lower one may well exist. A lower candidate was set aside, since its grains had distorted to their middles or its relaxation hadn't ended. The bicrystal in which it was searched was distorted even in its grains' middles, so thicker grains may have another form.", "r²SCAN": 0.23, "PBEsol": 0.209, "LAK": 0.231}, {"member": "Σ57 (871)[-111] symmetric tilt boundary, at 13.2°", "note": "The bicrystal in which it was searched was distorted even in its grains' middles, so thicker grains may have another form.", "r²SCAN": 0.238, "PBEsol": 0.219, "LAK": 0.24}, {"member": "Σ43 (761)[-111] symmetric tilt boundary, at 15.2°", "r²SCAN": 0.265, "PBEsol": 0.243, "LAK": 0.268}, {"member": "Σ31 (651)[-111] symmetric tilt boundary, at 17.9°", "r²SCAN": 0.326, "PBEsol": 0.294, "LAK": 0.332}, {"member": "Σ21 (541)[-111] symmetric tilt boundary, at 21.8°", "r²SCAN": 0.364, "PBEsol": 0.322, "LAK": 0.374}, {"member": "Σ67 (972)[-111] symmetric tilt boundary, at 24.4°", "r²SCAN": 0.375, "PBEsol": 0.329, "LAK": 0.388}, {"member": "Σ13 (431)[-111] symmetric tilt boundary, at 27.8°", "r²SCAN": 0.371, "PBEsol": 0.326, "LAK": 0.383}, {"member": "Σ39 (752)[-111] symmetric tilt boundary, at 32.2°", "r²SCAN": 0.379, "PBEsol": 0.329, "LAK": 0.393}, {"member": "Σ7 (321)[-111] symmetric tilt boundary, at 38.2°", "r²SCAN": 0.377, "PBEsol": 0.326, "LAK": 0.39}, {"member": "Σ49 (853)[-111] symmetric tilt boundary, at 43.6°", "r²SCAN": 0.369, "PBEsol": 0.325, "LAK": 0.381}, {"member": "Σ19 (532)[-111] symmetric tilt boundary, at 46.8°", "r²SCAN": 0.351, "PBEsol": 0.313, "LAK": 0.363}, {"member": "Σ37 (743)[-111] symmetric tilt boundary, at 50.6°", "r²SCAN": 0.352, "PBEsol": 0.311, "LAK": 0.362}, {"member": "Σ61 (954)[-111] symmetric tilt boundary, at 52.7°", "r²SCAN": 0.345, "PBEsol": 0.305, "LAK": 0.357}, {"member": "Σ3 (112)[1-10] symmetric tilt boundary, at 60°", "r²SCAN": 0.341, "PBEsol": 0.297, "LAK": 0.353}], "agreement": {"margin": 0.005, "all methods": {"on_each_member's_sign": {"agree": 14, "disagree": 0}, "on_each_pair's_order": {"agree": 74, "disagree": 0, "too_close_to_tell": 17}}, "PBEsol against r²SCAN": {"on_each_member's_sign": {"agree": 14, "disagree": 0}, "on_each_pair's_order": {"agree": 75, "disagree": 0, "too_close_to_tell": 16}, "mean_difference": -0.0382, "mean_absolute_difference_as_percent_of_the_mean_size": 11.4, "mean_absolute_difference_in_changes_between_members_as_percent_of_their_mean_size": 21.8}, "LAK against r²SCAN": {"on_each_member's_sign": {"agree": 14, "disagree": 0}, "on_each_pair's_order": {"agree": 82, "disagree": 0, "too_close_to_tell": 9}, "mean_difference": 0.00943, "mean_absolute_difference_as_percent_of_the_mean_size": 2.8, "mean_absolute_difference_in_changes_between_members_as_percent_of_their_mean_size": 8.8}}}]}